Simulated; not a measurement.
{"formula": "Ca2HoTaO6", "space_group": "P2_1/c", "property": "Bader charges", "method": {"name": "r²SCAN, with Bader's analysis of the density", "program": "our DFT code", "known_error": "In our tests on ten compounds of lanthanides with 4f in the core, our DFT code's charge on the lanthanide was 0.03 to 0.08 e higher than VASP's, and no other element's differed by more."}, "notes": ["A Bader charge is not an oxidation state: in a salt it's usually smaller, and in an alloy it also counts how the atoms share the space.", "Our own script averages the atoms' charges, and gives any maximum of the density on a bond between two like atoms of a non-metal or metalloid to those atoms.", "The values leave out spin–orbit coupling.", "The remaining notes are on the crystal's structure and ground state.", "Ho is calculated as trivalent, with its 4f electrons held in the core, so their moment and levels are left out. Its PAW file is pslibrary's, regenerated with an added f projector that was set by agreement with VASP.", "The gap in r²SCAN is usually too narrow, but the 4f levels that are left out, above all Pr's and Tb's, can really lie inside a wide gap, and make the real one narrower still.", "The ground state's values with spin–orbit coupling are our DFT code's without it, plus the changes that VASP finds in r²SCAN, since our DFT code can't add it with our PAW files that hold 4f electrons in the core."], "caution": "The crystal's structure or ground state is in some doubt; see the notes after the results.", "values": {"mean_charges_e": {"Ca": 1.6, "Ho": 2.17, "Ta": 3.01, "O": -1.4}, "mean_basin_volumes_Å3": {"Ca": 11.8, "Ho": 12.7, "Ta": 8.9, "O": 14.1}}, "structure": {"cell": {"a": 5.575, "b": 5.8, "c": 9.77, "beta": 124.72}, "sites": [["Ca", "4e", 0.2617, 0.0538, 0.7469], ["Ho", "2a", 0, 0, 0], ["Ta", "2d", 0.5, 0, 0.5], ["O", "4e", 0.1541, 0.0468, 0.2659], ["O", "4e", 0.2649, 0.6847, 0.0544], ["O", "4e", 0.3849, 0.2145, 0.0646]], "relaxed_in": "r²SCAN", "starting_structure": "a calculated one from the Materials Project"}, "ground_state": {"method": "r²SCAN", "program": "our DFT code", "energy_above_hull_meV_per_atom": 0, "magnetic_order_without_4f_moments": "none"}, "notes_on_the_results": {"notes": ["The remaining notes are on the crystal's structure and ground state.", "Learned potentials relaxed some other structures of this formula and put them higher, and DFT didn't calculate them, so one may still be lower."]}, "run_times": {"this_property": ["Our DFT code, r²SCAN single point with Bader charges (20 atoms, 150 k-points): 12 s on 16 vCPUs (AMD EPYC)."]}}